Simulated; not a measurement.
{"formula": "MgAgP", "space_group": "F-43m", "property": "Raman spectrum", "method": {"name": "harmonic modes at Γ, from force constants, Born charges and Raman tensors by perturbation theory in r²SCAN, with Placzek's formula for a powder's areas at 532 nm and 300 K, off resonance", "program": "The DFT code, with our own scripts for the modes, their symmetries and their areas", "known_error": "In our tests on 40 insulators, half of 110 measured Raman lines were met within 1.4%, and nine in ten within 7%."}, "notes": ["Strongest means of largest area. Widths aren't calculated, and a narrow line may stand taller.", "Only a few kinds of bond are examined in naming a mode's motion, so it may also stretch others.", "Stability away from Γ wasn't calculated."], "caution": "Some of these results are doubtful; see the notes after them.", "structure": {"cell": {"a": 6.103}, "sites": [["Mg", "4a", 0, 0, 0], ["Ag", "4b", 0.5, 0.5, 0.5], ["P", "4c", 0.25, 0.25, 0.25]], "relaxed_in": "r²SCAN", "starting_structure": "a calculated one from the Alexandria database"}, "values": {"lines_allowed_by_symmetry": 2, "strongest_line_cm-1": null, "strongest_line_percent_of_area": null, "strongest_line_efficiency_1e-9_per_cm_per_sr": null, "total_efficiency_1e-9_per_cm_per_sr": null, "lines": [{"frequency_cm-1": 124, "symmetry": "T2", "area_percent_of_strongest": null, "kinetic_energy_and_motion": "P 39%, Ag 34%, Mg 27%; stretches Ag–P"}, {"frequency_cm-1": 266, "symmetry": "T2", "area_percent_of_strongest": null, "kinetic_energy_and_motion": "Mg 58%, P 42%; stretches Mg–P"}], "optical_modes_by_where_symmetry_allows_them": {"Raman and infrared": "2T2"}, "mean_electronic_permittivity": 11.85}, "ground_state": {"method": "r²SCAN", "program": "dft", "energy_above_hull_meV_per_atom": 73, "magnetic_order": "none"}, "notes_on_the_results": {"notes": ["In r²SCAN the least direct gap is only 0.47 eV, under our limit of 0.7 eV, below which a response of third order depends strongly on the gap, and may not be converged. So the lines' areas are unsettled, and nothing that rests on them counts as a value.", "By the unsettled areas, the line of largest area, at 124 cm⁻¹ and of symmetry T2, has an efficiency of 35209 × 10⁻⁹ per cm and steradian, and 56% of the area of all the transverse lines. Together, they have 62553 × 10⁻⁹ per cm and steradian.", "The line at 266 cm⁻¹ is 78% as strong as the strongest, so the calculation's error could make them change places.", "With a least direct gap of only 0.47 eV in r²SCAN, the Raman strengths are rough, and in our test a gap of 1.2 eV gave ZnO the wrong strongest line. They grow fast as a gap narrows, so any error in the gap shows in them, and a laser of 2.33 eV that is near the real gap, or above it, gives other strengths, by resonance.", "Polar modes are given at their transverse frequencies, with only the Raman area that is scattered within about 15 cm⁻¹ of those. Their longitudinal and oblique waves scatter at other frequencies, up to 328 cm⁻¹, and are left out of the lines, the total and the shares.", "The remaining notes are on the crystal's structure and ground state.", "In r²SCAN, a gap as narrow as this crystal's is often half the real one, or less."]}, "run_times": {"this_property": ["r²SCAN DFPT Γ-point phonons, permittivity and Born charges with their ground state (3 atoms, 9×9×9 k-mesh, further k-points of its own for the field's response): 29 s on 4 vCPUs (Intel Xeon).", "r²SCAN DFPT Raman tensors and χ⁽²⁾ with their ground state (3 atoms, 6×6×6 k-mesh, 10×10×10 k-mesh for the density and further k-points of its own for the field's response): 33 s on 16 vCPUs (Intel Xeon).", "Together these used 11 vCPU-minutes."]}}